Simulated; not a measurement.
{"formula": "Tl2VBr4", "space_group": "Pbam", "property": "magnetic ground state among collinear orders", "method": {"name": "r²SCAN+U+rVV10 (U = 1 eV on V)", "program": "dft", "known_error": "On oxides and halides with a U in our tests, it told rightly whether a magnet has a net moment or is an antiferromagnet in 158 of 184, missed measured ordered moments by 0.3 μB on average, and gave an order to 10 of 11 that really have none. Its competing phases and elements may have used any of our builds. Put on one zero, their energies agreed within 0.13 meV per atom in nine of ten, but about one magnetic run in fifty ended in another state."}, "notes": ["The moments are spins alone, and a site's is that within a sphere whose radius is about 0.4 of its atom's shortest bond.", "The values with spin–orbit coupling rest on a further run, with no atom moved and the spins started along c. All the others leave it out.", "In our tests on five chlorides and bromides, the gap in r²SCAN with a U was up to 1.5 eV too narrow.", "With spin–orbit coupling a gap in r²SCAN+U+rVV10 is usually too narrow, so it needn't be nearer the real one than the gap without."], "caution": "Some of these results are doubtful; see the notes after them.", "structure": {"cell": {"a": 8.65, "b": 12.163, "c": 4.02}, "sites": [["Tl", "4g", 0.0732, 0.3352, 0], ["V", "2b", 0, 0, 0.5], ["Br", "4g", 0.1823, 0.0699, 0], ["Br", "4h", 0.1391, 0.808, 0.5]], "relaxed_in": "r²SCAN+U+rVV10 (U = 1 eV on V)", "starting_structure": "a calculated one from the Alexandria database"}, "values": {"magnetic_order": "ferromagnetic", "kind_of_order_is_decided_in_this_method": false, "net_moment_μB_per_formula_unit": 3.0, "magnetisation_T": 0.17, "site_moments_μB": {"V": 2.58}, "with_spin_orbit": {"sizes_of_spin_moments_μB": {"V": 2.58}, "net_spin_moment_μB_per_formula_unit": 3.0}, "without_it_on_the_same_k_points": {"sizes_of_spin_moments_μB": {"V": 2.58}, "net_spin_moment_μB_per_formula_unit": 3.0}, "list_of_orders": [{"order": "parallel spins", "energy_meV_per_magnetic_atom": 0}, {"order": "spins opposed in none of the V–V pairs at 4.02 Å and half at 7.46 Å", "energy_meV_per_magnetic_atom": 0.0}, {"order": "spins opposed in none of the V–V pairs at 4.02 Å and all at 7.46 Å", "energy_meV_per_magnetic_atom": 0.1}, {"order": "spins opposed in half of the V–V pairs at 4.02 Å and none at 7.46 Å", "energy_meV_per_magnetic_atom": 2.3}, {"order": "spins opposed in all of the V–V pairs at 4.02 Å and none at 7.46 Å", "energy_meV_per_magnetic_atom": 5.3}]}, "ground_state": {"method": "r²SCAN+U+rVV10", "program": "dft", "energy_above_hull_meV_per_atom": 28}, "notes_on_the_results": {"notes": ["By their coarse meshes of k-points, the list's energies can be several meV off.", "The magnetic order is undecided, since the lowest states are too close to rank with confidence. One of them has opposed spins and no net moment, and the values are for another.", "This is the lowest state found from eight collinear starts. The list's distances and energies, per V, are from rougher runs with fewer k-points, on the structure relaxed from parallel spins. With the full k-points, and relaxed only where that promised a gain, the best other state lies within 0.1 meV per V of it. The gap depends on the order: in r²SCAN+U+rVV10 and on the same k-points, another state, with opposed spins and no net moment, has a gap that is 0.14 eV wider. In the rougher runs, an opposed order at +0.1 meV per V has a gap in r²SCAN+U+rVV10 that is 0.19 eV wider than parallel spins'. The list leaves out further states, from +5.4 up."]}}